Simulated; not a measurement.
{"formula": "La5InGa2", "space_group": "I4/mcm", "property": "electric field gradients and quadrupole couplings", "method": {"name": "r²SCAN", "program": "dft", "known_error": "These runs use the DFT code's usual PAW data, as the ground state did."}, "notes": ["The gradients are for atoms at rest. Vzz is the tensor's principal value of largest size. A coupling is the size of eQVzz/h, for the isotope's tabulated quadrupole moment Q (Stone, IAEA, INDC(NDS)-0833, 2021). A site's number counts its element's sites in the structure's order.", "Spin–orbit coupling is left out, which can move the gradients at and beside In. In our tests it moved some heavy elements' by next to nothing, and Bi's in Bi₂Se₃ by over half.", "The gradients are those of the magnetic state, whose order, uneven filling of the orbitals or slight distortion can give a site a gradient or an asymmetry that the structure's symmetry forbids. Where it makes a site's atoms differ, the largest is given. An NQR line leaves out the hyperfine field of that order, which would split it."], "caution": "Some of these results are doubtful; see the notes after them.", "structure": {"cell": {"a": 8.259, "c": 14.787}, "sites": [["La", "4c", 0, 0, 0], ["La", "16l", 0.1737, 0.6737, 0.1461], ["In", "4a", 0, 0, 0.25], ["Ga", "8h", 0.3844, 0.8844, 0]], "relaxed_in": "r²SCAN", "starting_structure": "a calculated one from the Alexandria database"}, "values": {"sites": {"La1": {"Vzz_1e21_V_per_m2": 7.9, "asymmetry": 0.0, "isotope": "139La", "quadrupole_coupling_size_MHz": 39.3, "highest_NQR_line_MHz": 8.43}, "La2": {"Vzz_1e21_V_per_m2": 7.22, "asymmetry": 0.33, "isotope": "139La", "quadrupole_coupling_size_MHz": 36.0, "highest_NQR_line_MHz": 7.62}, "In": {"Vzz_1e21_V_per_m2": 1.6, "asymmetry": 0.0, "isotope": "115In", "quadrupole_coupling_size_MHz": 29.9, "highest_NQR_line_MHz": 4.99}, "Ga": {"Vzz_1e21_V_per_m2": 2.97, "asymmetry": 0.08, "Vzz_axis": "at right angles to c (towards a neighbouring Ga)", "isotope": "69Ga", "quadrupole_coupling_size_MHz": 12.3, "highest_NQR_line_MHz": 6.14}}}, "ground_state": {"method": "r²SCAN", "program": "dft", "energy_above_hull_meV_per_atom": 7, "magnetic_order": "ferromagnetic", "kind_of_order_is_decided_in_this_method": false}, "notes_on_the_results": {"notes": ["Among the atoms of Ga, Vzz lies along 2 different directions.", "By Löwdin's projections in the DFT code, Ga's p orbital along the axis of Vzz holds 0.72 electrons, and the two across it 0.84 each on average. These counts move charge from anions to cations, so they compare only between sites with like neighbours, and to about 0.03 electron. In our tests an imbalance of under 0.2 electron followed the gradient poorly.", "At La1, La2 and In, a coarser mesh of k-points may change the gradient by up to a quarter, or by 0.04 × 10²¹ V/m² where it is small.", "The remaining notes are on the crystal's structure and ground state.", "DFT often gives a metal weak moments that the real one lacks, so this one's may not be real."]}, "run_times": {"this_property": ["r²SCAN single point with electric field gradients (16 atoms, 432 k-points, spin-polarised): 4.9 min on 16 vCPUs (Intel Xeon).", "r²SCAN single point with electric field gradients on a coarser k-mesh as a check (16 atoms, 200 k-points, spin-polarised): 4.4 min on 4 vCPUs (Intel Xeon).", "r²SCAN single point, 2 runs (16 atoms, 200 k-points, spin-polarised): 70 s to 1.7 min each on 16 vCPUs (AMD EPYC).", "Together these used 2.4 vCPU-hours."]}}